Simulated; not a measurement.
{"formula": "CuAl5Te8", "space_group": "P-42m", "property": "Bader charges", "method": {"name": "r²SCAN+rVV10, with Bader's analysis of the density", "program": "our DFT code", "known_error": "In our tests on over 100 crystals, our DFT code's and VASP's mean charges of an element differed by 0.01 e in the median, and by about 0.3 e at most, in perchlorates, where our DFT code's match a calculation with all the electrons."}, "notes": ["Sites are numbered by element in the order of the structure's list, and are given only where an element's atoms differ by 0.05 e or more.", "A Bader charge is not an oxidation state: in a salt it's usually smaller, and in an alloy it also counts how the atoms share the space.", "Our own script averages the atoms' charges, and gives any maximum of the density on a bond between two like atoms of a non-metal or metalloid to those atoms.", "The values leave out spin–orbit coupling.", "The remaining notes are on the crystal's structure and ground state.", "r²SCAN+rVV10 puts Cu's and Ag's filled d levels too high, so such a compound's gap is typically 0.6 to 1.1 eV too narrow, and can close."], "caution": "The crystal's structure or ground state is in some doubt; see the notes after the results.", "values": {"mean_charges_e": {"Cu": 0.21, "Al": 1.96, "Te": -1.25}, "charges_of_unlike_sites_e": {"Te1": -1.35, "Te2": -1.16}, "mean_basin_volumes_Å3": {"Cu": 17.0, "Al": 8.8, "Te": 45.1}}, "structure": {"cell": {"a": 5.917, "c": 12.037}, "sites": [["Cu", "1a", 0, 0, 0], ["Al", "1b", 0.5, 0.5, 0.5], ["Al", "4m", 0, 0.5, 0.2441], ["Te", "4n", 0.2338, 0.2338, 0.3831], ["Te", "4n", 0.2593, 0.2593, 0.8839]], "relaxed_in": "r²SCAN+rVV10", "starting_structure": "a calculated one, made by putting other elements into a structure from the Materials Project or the Crystallography Open Database and relaxing it with the learned potential PET-OMat"}, "ground_state": {"method": "r²SCAN+rVV10", "program": "our DFT code", "energy_above_hull_meV_per_atom": 8, "magnetic_order": "none"}, "notes_on_the_results": {"notes": ["The remaining notes are on the crystal's structure and ground state.", "The crystal lies 8 meV per atom above another structure of this formula, one built by analogy with a form of CuIn₅Te₈, in space group C2."]}, "run_times": {"this_property": ["Our DFT code, r²SCAN+rVV10 single point with Bader charges (14 atoms, 100 k-points): 48 s on 4 vCPUs (AMD EPYC)."]}}